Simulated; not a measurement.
{"formula": "Na2LiScBr6", "space_group": "R3", "property": "refractive index and optical absorption", "method": {"name": "r²SCAN+rVV10 by independent particles, moved to HSE06's gap, without excitons, local fields, phonons or spin–orbit coupling", "program": "dft", "known_error": "In our tests on 54 crystals with direct gaps over 1.2 eV, it missed the refractive index measured below the gap by 3% on average, while Abbe numbers were about a quarter too high, and absorption near the edge was often only half the measured."}, "notes": ["The onsets rest on HSE06's gap, which is too narrow in such halides, and leave out excitons, which lower a real edge and so take back part of that error. In our tests on five, that gap lay from 1.5 eV under the measured edge of absorption to 0.3 above it.", "The remaining notes are on the crystal's structure and ground state.", "The gap of a halide in r²SCAN+rVV10 is typically 25 to 35% too narrow, by our tests."], "caution": "Some of these results are doubtful; see the notes after them.", "structure": {"cell": {"a": 7.064, "c": 18.653}, "sites": [["Na", "3a", 0, 0, 0], ["Na", "3a", 0, 0, 0.4932], ["Li", "3a", 0, 0, 0.2023], ["Sc", "3a", 0, 0, 0.6931], ["Br", "9b", 0.0035, 0.3821, 0.4387], ["Br", "9b", 0.0491, 0.7008, 0.2736]], "relaxed_in": "r²SCAN+rVV10", "starting_structure": "a calculated one from the Alexandria database"}, "values": {"refractive_index_at_long_wavelengths": 1.83, "electronic_permittivity": 3.34, "refractive_index_at_589_nm": 1.88, "refractive_index_at_589_nm_by_polarisation": {"across c": 1.87, "along c": 1.88}, "birefringence_at_long_wavelengths": 0.004, "birefringence_at_589_nm": 0.006, "abbe_number": 24, "onset_of_direct_absorption_at_1_per_μm_eV": 4.66, "onset_above_band_gap_eV": 0.08, "onset_of_direct_absorption_at_10_per_μm_eV": 4.75, "direct_absorption_at_589_nm_per_μm": 0, "efficiency_of_an_ideal_solar_cell_0.5_μm_thick_by_direct_absorption_percent": 0.0}, "ground_state": {"method": "r²SCAN+rVV10", "program": "dft", "energy_above_hull_meV_per_atom": 23, "magnetic_order": "none"}, "notes_on_the_results": {"notes": ["Every transition is moved up by 0.99 eV, which makes the least direct gap 4.63 eV, as in HSE06. The band gap in HSE06 is 4.57 eV, and without phonons nothing is absorbed between the two.", "The transition across r²SCAN+rVV10's least direct gap, at Γ, is weak: its Kane energy 2|p|²/m is 0.48 eV, as a mean over polarisations (0.00 across c and 1.5 along c). The first transition at that point whose mean Kane energy is 1 eV or more lies 0.61 eV higher.", "The polarisations' onsets lie close together: their spread, from where one reaches 1 per μm to where all do, is 0.06 eV.", "Up to 12 eV, the mean ε₂, smoothed by 0.1 eV, has peaks of 3.6 at 5.0 eV, 3.3 at 6.2 eV and 2.7 at 7.5 eV.", "Spin–orbit coupling, which is left out, narrows the least direct gap by 0.14 eV, and may move the onsets by as much."]}, "run_times": {"this_property": ["HSE06 single point with band energies (10 atoms, 25 k-points, bands at 3 k-points): 19 s on 16 vCPUs (Intel Xeon).", "r²SCAN+rVV10 single point with independent-particle optics (10 atoms, 4×4×4 k-mesh, 91 bands, k·p interpolation between the k-points): 31 s on 4 vCPUs (Intel Xeon).", "r²SCAN+rVV10 single point with independent-particle optics (10 atoms, 4×4×4 k-mesh, 1 k-point for the optics, 30 empty bands): 74 s on 4 vCPUs (Intel Xeon).", "Together these used 12 vCPU-minutes."]}}